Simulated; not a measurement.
{"formula": "ReN2", "space_group": "P2_1/c", "property": "relaxed structure and formation energy", "method": {"name": "r²SCAN", "program": "our DFT code", "known_error": "On compounds other than oxides and halides in our tests, it missed measured formation enthalpies by 0.06 eV per atom and volumes by 1.6% on average. Its competing phases and elements may have used any of our builds. Put on one zero, their energies agreed within 0.13 meV per atom in nine of ten, but about one magnetic run in fifty ended in another state."}, "notes": ["A learned potential took the relaxation's first steps, and DFT finished it. No distortion of lower symmetry was looked for, except any that an order of spins or orbitals brings, so the crystal may be unstable against one.", "The values with spin–orbit coupling rest on a further run, with no atom moved. All the others leave it out. In our tests on six compounds, our DFT code and VASP differed by 0.01 eV per atom on average in the coupling's effect on the formation energy.", "The hull is built from a list of measured and predicted phases of these elements, in the same method. Most of those were relaxed by a learned potential and then loosely by DFT, which in a few left the potential's cell as it was.", "In our tests the cohesive energies of 22 transition metals missed by 0.4 eV per atom on average, and a compound carries its elements' errors in proportion.", "A label such as N1 counts that element's sites, in the structure's order.", "The formation energy is relative to hcp Re and N₂ molecules."], "caution": "Some of these results are doubtful; see the notes after them.", "values": {"formation_energy_eV_per_atom": 0.034, "energy_above_hull_meV_per_atom": 89, "cohesive_energy_eV_per_atom": 5.67, "band_gap_eV": 0.0, "states_at_fermi_level_per_eV_per_atom": 0.03, "unenhanced_sommerfeld_coefficient_mJ_per_K2_per_mol_of_atoms": 0.08, "density_g_per_cm3": 13.25, "volume_Å3_per_atom": 8.95, "magnetic_order": "none", "formation_energy_with_spin_orbit_eV_per_atom": 0.061, "band_gap_with_spin_orbit_eV": 0.0, "states_at_fermi_level_with_spin_orbit_per_eV_per_atom": 0.03, "dimensions_of_bonding": 3, "is_polar": false, "nearest_neighbours_Å": {"N–N": 1.38, "Re–N": 2.04}, "neighbours": {"Re": "7 N at 2.04 to 2.13 Å and 7 Re (2 at 2.74 and 5 at 3.29 to 3.46 Å)", "N1": "4 Re (1 at 2.04, 2 at 2.07 and 1 at 2.11 Å)", "N2": "1 N at 1.38 Å and 3 Re (1 at 2.09, 1 at 2.11 and 1 at 2.13 Å)"}, "lowest_mixture_of_other_formulas": [{"formula": "N2", "space_group": "Pa-3", "share_of_atoms": 0.556, "formation_energy_eV_per_atom": -0.016, "structure_is_from": "the Materials Project"}, {"formula": "Re3N", "space_group": "P-6m2", "share_of_atoms": 0.444, "formation_energy_eV_per_atom": -0.103, "structure_is_from": "the Materials Project"}], "energy_above_that_mixture_meV_per_atom": 89}, "structure": {"cell": {"a": 3.622, "b": 6.421, "c": 4.962, "beta": 111.47}, "sites": [["Re", "4e", 0.1459, 0.1602, 0.3006], ["N", "4e", 0.2446, 0.6403, 0.9833], ["N", "4e", 0.3106, 0.0374, 0.9701]], "relaxed_in": "r²SCAN", "before_relaxation": {"source": "a calculated one from the Open Quantum Materials Database", "space_group": "P2_1/c", "cell": {"a": 3.638, "b": 6.439, "c": 4.963, "beta": 111.42}, "sites": [["Re", "4e", 0.1456, 0.1605, 0.3011], ["N", "4e", 0.2465, 0.6401, 0.9825], ["N", "4e", 0.3114, 0.0369, 0.9699]]}}, "notes_on_the_results": {"notes": ["The states at the Fermi level are averaged over about 0.1 eV. Its bands overlap so little that this average may be what gives it most of them, so they and the Sommerfeld coefficient are only rough.", "Through its 7 N, Re shares edges with 7 Re, and corners with 4 Re.", "Another structure of this formula, one from the Materials Project in space group C2/m, lies 20 meV per atom above the crystal.", "No lower state came from starting with parallel spins.", "It has no gap, as the valence and conduction bands overlap, by at least 0.12 eV.", "With spin–orbit coupling it has no gap, as the valence and conduction bands overlap by at least 0.09 eV. Without it there is none, as they overlap by at least 0.12 eV. The two overlaps come from different k-points, so a change in them needn't all be the coupling's.", "Its bands, in r²SCAN, touch or overlap only slightly, and that functional can close a real gap."]}, "run_times": {"relaxation_and_ground_state": ["Our DFT code, r²SCAN single point, 2 runs (12 atoms): 9 s (90 k-points, spin-polarised) and 17 s (288 k-points, light settings) on 4 vCPUs (Intel Xeon).", "Our DFT code, r²SCAN single point, 3 runs (12 atoms): from 5 s to 18 s (both of those: 288 k-points, spin-polarised, light settings) on 16 vCPUs, summing to 30 s.", "Our DFT code, r²SCAN relaxation, 2 runs (12 atoms): 9 s (352 k-points, 2 steps) and 17 s (180 k-points, 7 steps) on 4 vCPUs.", "Our DFT code, r²SCAN single point with band energies, 3 runs (12 atoms, 450 k-points): from 14 s (bands at 30 k-points) to 72 s (bands at 592 k-points) on 4 vCPUs, summing to 1.7 min.", "Our DFT code, r²SCAN single point with band energies (12 atoms, 450 k-points, bands at 1,933 k-points): 4 s on one H100 GPU.", "Our DFT code, r²SCAN single point with density of states (12 atoms, 180 k-points, 1,440-point k-mesh for the density of states): 9 s on 4 vCPUs (AMD EPYC 9R45).", "Our DFT code, r²SCAN+SOC single point with density of states (12 atoms, 180 k-points, 1,440-point k-mesh for the density of states): 22 s on 16 vCPUs (AMD EPYC).", "Our DFT code, r²SCAN+SOC single point with band energies (12 atoms, 180 k-points, bands at 15 k-points): 14 s on 16 vCPUs (AMD EPYC).", "Together these used 28 vCPU-minutes and 4 s of an H100."]}}